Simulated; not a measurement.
{"material": "rutile TiO₂ with 1 Nd for Ti and 1 Ta for Ti in 16 formula units, in the lowest arrangement found, stress-free", "wanted": "its permittivity, soft modes and gap, as a capacitor's dielectric", "series": ["rutile TiO₂ with 1 M for Ti and 1 Ta for Ti in 16 formula units, in the lowest arrangement found, stress-free: M changes", "rutile TiO₂ with n times 1 Nd for Ti and 1 Ta for Ti, in the lowest arrangement found, stress-free: the share changes", "rutile TiO₂ with 1 Nd for Ti in 16 formula units, made neutral, in the lowest arrangement found, stress-free: what makes it neutral changes", "rutile TiO₂ with 1 Nd for Ti and 1 M for Ti in 16 formula units, in the lowest arrangement found, stress-free: M changes"], "method": "Plane-wave PAW DFT in VASP 6.6.1 (a patched build, r10), at 0 K and without spin, in a neutral periodic cell, Ti₁₄NdTaO₃₂. It has a cutoff of 600 eV, mostly the GW potentials, a correction for Pulay stress, and 8 k-points, moved a quarter of a step off Γ. The 4f shell of Nd is held in the core. The learned potential PET-MAD relaxed all 6 distinct arrangements of the added and missing atoms. It then searched for distortions from 190 shaken starts, and PBEsol relaxed its lowest 6 minima and went on from the lowest. The arrangements had two searches, of which the second and longer favoured symmetric ones, and replaced the first only if PBEsol put it 3 meV per formula unit lower. Each functional relaxed the atoms and the lattice itself, and went on downhill wherever a vibration at Γ was unstable, alone or with a strain, whose stiffness was taken from the learned potential. So only distortions with this cell's period were tried. Force constants are by central differences: along all 141 directions in PBEsol, and along the soft and polar ones (23 in r²SCAN+rVV10 and 31 in the LDA) in the others, with PBEsol's between the rest. Optical permittivities and Born charges are by perturbation theory, which VASP doesn't have for meta-GGAs. So each permittivity that is labelled r²SCAN+rVV10 has that functional's structure and forces, but PBEsol's optical part and Born charges on that structure. For fields of 1 MV/cm, the atoms are relaxed at fixed strain under the field's forces on their zero-field Born charges, with the symmetry that the field leaves. Gaps are on a finer mesh through Γ. A hybrid's is for the r²SCAN+rVV10 structure, as PBEsol's gap there plus the hybrid's change from it on a coarse mesh. The dielectric-dependent hybrid is PBE0 with its share of exact exchange set to 1 over PBEsol's mean optical permittivity there.", "definitions": "Permittivities are relative and at fixed strain, for one domain with classical ions at 0 K, and have no part from moving walls, hopping defects or carriers. a, b and c are the conventional axes of the ideal rutile structure, as this cell deforms them. Where it shears them, values along a, b and c are along the three perpendicular directions that lie nearest to them. A mean is a third of the trace. A numerical range is for every force constant being 0.1 eV/Å² stiffer or softer, and a permittivity is given as over a value where a direction that carries a dipole is too flat to resolve. The permittivity between two fields is the change in electric displacement over the change in field, each applied to the relaxed cell. An axis's soft mode is the lowest transverse vibration that gives at least a tenth of the ions' permittivity along it, or else the one that gives most. Where several give about a tenth, a slight change in the forces can change which that is. A negative frequency is an imaginary one. A polar distortion is one that allows a polarisation which the ions on their ideal sites wouldn't, and may be only a dopant's off-centring. Shifts are from the nearest ideal sites, less the anions' mean shift. Their polarisation has no part from the electrons, and includes that of the atoms that move around a dopant or vacancy, which isn't ferroelectricity. Space groups hold within 0.012 Å, and coordinations are Hoppe's effective ones. A cell's framework is the bonds of the cations on Ti's sites, up to 1.3 times each one's mean length. The cell counts as its phase while it keeps most of the ideal framework's bonds, gains few others, and keeps roughly its shape, so it may be tilted, distorted, or rebuilt around a dopant.", "known_errors": ["Against measurements, where the first method is judged by marks that were set beforehand. In these checks alone, a cell with any polar distortion counts as having a 1/ε of 0, since none of the measured crystals is ferroelectric.", "1/ε of rutile, anatase, SnO₂ and GeO₂ at room temperature, in r²SCAN+rVV10, PBEsol and the LDA: 7 values are off by a mean 27%, 31% and 21%, or with signs −23%, −31% and −19% (mark 20%). That misses.", "1/ε of rutile, titanates and BaZrO₃ under 50 K, in r²SCAN+rVV10, PBEsol and the LDA: 6 values are off by a mean 32%, 49% and 31%, or with signs −27%, −49% and −2.7% (mark 20%). That misses.", "1/ε between undoped oxides or their axes, in r²SCAN+rVV10, PBEsol and the LDA: 20 changes are off by 23%, 24% and 26% of their mean size (mark 50%); the sign is right in 20, 20 and 20 of 20 (mark 80%). That passes. Scored again afterwards, with each polar cell's own permittivity: 20 changes are off by 24%, 26% and 26% of their mean size; the sign is right in 20, 19 and 20 of 20.", "1/ε with doping or alloying, in rutile, perovskites and MgO, where Al in rutile has only a sign, in r²SCAN+rVV10, PBEsol and the LDA: 7 changes are off by 132%, 122% and 136% of their mean size (mark 50%); the sign is right in 8, 5 and 7 of 10 (mark 80%). That misses. Scored again afterwards, with each polar cell's own permittivity: 7 changes are off by 62%, 72% and 63% of their mean size; the sign is right in 8, 6 and 7 of 10.", "SrTiO₃'s permittivity between ±1 MV/cm at room temperature, from a fit that is probably extrapolated, and which of two directions in rutile a field lowers more, in r²SCAN+rVV10, PBEsol and the LDA: 1 value is off by 39%, 54% and 17%, or with signs 39%, 54% and 17% (mark 30%); the sign is right in 1, 1 and 1 of 1 (mark 100%). That misses.", "Undoped oxides' soft modes at room temperature, in r²SCAN+rVV10, PBEsol and the LDA: 11 values are off by a mean 17%, 27% and 15%, or with signs −14%, −27% and −9% (mark 15%). That misses.", "Undoped oxides' lattice constants at room temperature, in r²SCAN+rVV10, PBEsol and the LDA: 12 values are off by a mean 0.2%, 0.3% and 1.2%, or with signs −0.2%, −0.3% and −1.2% (mark 0.5%). That passes.", "Undoped oxides' optical permittivity, which for the first method is PBEsol's on its structure, in r²SCAN+rVV10, PBEsol and the LDA: 7 values are off by a mean 15%, 16% and 15%, or with signs 15%, 16% and 15% (mark 10%). That misses.", "Undoped oxides' gaps, mostly optical ones, in HSE06, the dielectric-dependent hybrid, r²SCAN+rVV10, PBEsol and the LDA: 18 values are off by a mean 8%, 6%, 29%, 42% and 40%, or with signs −2.6%, 3.0%, −29%, −42% and −40% (mark 10%); 11 changes are off by 38%, 20%, 38%, 48% and 43% of their mean size (mark 50%); the sign is right in 10, 11, 10, 9 and 10 of 11 (mark 80%). That passes.", "Undoped rutile TiO₂ is much too soft here. Its permittivity in r²SCAN+rVV10 is about 270 along a and 440 along c, against a measured 90 and 167 at room temperature, and 115 and 251 at 4 K (Samara and Peercy). So it probably turns polar too readily with strain or dopants. In PBEsol even the stress-free crystal distorts, by its vibration at (½, ½, ¼), which the real one doesn't.", "A ferroelectric cell's permittivity is that of one frozen domain. So a dopant or strain that makes it more polar can lower it here, and yet raise it at room temperature, by bringing the Curie point nearer. No such permittivity has a check against measurements.", "A finer k-mesh moved a soft mode's force constant by up to 0.1 eV/Å² in rutile, anatase and SrTiO₃, which is about 3% of a permittivity of 100, and 30% of one of 1,000. Equivalent axes can differ by as much. Four cases were repeated whole on finer meshes, which moved their gaps by under 1%.", "In the first 63 repeats in Quantum ESPRESSO, with other potentials, PBEsol's 1/ε differed by a median 3%. Soft crystals differed more: KTaO₃'s permittivity was about 330 here and 2,500 there, and BaO's 109 and 75.", "A doped cell is one arrangement, and not an average over them. So the arrangement, and the cell's shape, can decide the sign of a change, and of a trend with the share.", "The learned potential slightly favours polar forms. Of the first 135 cells that were searched again from another seed, two ended lower, by 1 and 4 meV per formula unit. "], "doubts": ["Some of these results are doubtful; see the notes after them."], "static_permittivity_along_a_b_c": {"r²SCAN+rVV10": [208, 208, 212], "PBEsol": [198, 198, 179], "LDA": [231, 231, 368]}, "mean_static_permittivity": {"r²SCAN+rVV10": 209, "PBEsol": 192, "LDA": 277}, "principal_static_permittivities": {"r²SCAN+rVV10": [139, 212, 277], "PBEsol": [122, 184, 270], "LDA": [151, 310, 369]}, "optical_permittivity_along_a_b_c": {"PBEsol on the r²SCAN+rVV10 structure": [6.94, 6.94, 7.97], "PBEsol": [6.86, 6.86, 7.79], "LDA": [7.06, 7.06, 8.17]}, "along b (the most polarisable axis in PBEsol)": {"static_permittivity's_numerical_range": {"r²SCAN+rVV10": [189, 237], "PBEsol": [179, 235], "LDA": [202, 285]}, "permittivity_between_fields_of_±1_MV_per_cm": {"r²SCAN+rVV10": 225, "PBEsol": 252, "LDA": 188}, "polarisation_gained_in_each_field_uC_per_cm2": {"r²SCAN+rVV10": [21.46, 18.22], "PBEsol": [25.82, 18.68], "LDA": [17.29, 15.87]}, "energy_stored_in_each_field_J_per_cm3": {"r²SCAN+rVV10": [10.17, 9.11], "PBEsol": [14.93, 9.74], "LDA": [7.45, 7.1]}}, "soft_mode_along_a_b_c_per_cm": {"r²SCAN+rVV10": [80, 80, 64], "PBEsol": [81, 81, 60], "LDA": [38, 38, 63]}, "its_share_of_the_ions'_permittivity": {"r²SCAN+rVV10": [0.39, 0.39, 0.22], "PBEsol": [0.38, 0.38, 0.44], "LDA": [0.19, 0.19, 0.43]}, "the_cell's_lowest_and_highest_optical_vibration_per_cm": {"PBEsol": [33, 822]}, "gap_eV": {"r²SCAN+rVV10": 2.23, "PBEsol": 1.92, "LDA": 1.82, "HSE06": 3.41, "dielectric-dependent hybrid": 3.11}, "dielectric-dependent_hybrid's_share_of_exact_exchange": 0.137, "space_group": {"r²SCAN+rVV10": "Cm, whose arrangement is itself polar", "PBEsol": "Cm, whose arrangement is itself polar", "LDA": "Cm, whose arrangement is itself polar"}, "a_b_c_A": {"r²SCAN+rVV10": [4.627, 4.627, 3.014], "PBEsol": [4.634, 4.634, 3.006], "LDA": [4.59, 4.59, 2.98]}, "angles_deg": {"r²SCAN+rVV10": [90.0, 90.0, 90.5], "PBEsol": [90.1, 90.1, 90.5], "LDA": [90.0, 90.0, 90.4]}, "volume_per_formula_unit_A3": {"r²SCAN+rVV10": 32.26, "PBEsol": 32.28, "LDA": 31.39}, "mean_polar_shift_of_Ti_along_a_b_c_A": {"r²SCAN+rVV10": [-0.01, -0.01, 0.057], "PBEsol": [-0.012, -0.012, 0.081], "LDA": [-0.007, -0.007, 0.037]}, "polarisation_of_the_ions'_shifts_by_formal_charges_uC_per_cm2": {"r²SCAN+rVV10": 13.0, "PBEsol": 16.9, "LDA": 10.4}, "what_explains_them_in_r²SCAN+rVV10": {"by_element": {"Ti": {"mean_bond_A": 1.955, "shortest_bond_A": 1.821, "coordination": 5.8, "largest_shift_A": 0.17, "mean_PBEsol_born_charge_along_a_b_c_e": [6.07, 6.07, 7.16]}, "Nd": {"mean_bond_A": 2.283, "shortest_bond_A": 2.219, "coordination": 6.1, "largest_shift_A": 0.44, "mean_PBEsol_born_charge_along_a_b_c_e": [4.32, 4.32, 4.99]}, "Ta": {"mean_bond_A": 1.981, "shortest_bond_A": 1.918, "coordination": 5.9, "largest_shift_A": 0.1, "mean_PBEsol_born_charge_along_a_b_c_e": [7.38, 7.38, 8.53]}, "O": {"largest_shift_A": 0.5, "mean_PBEsol_born_charge_along_a_b_c_e": [-3.02, -3.02, -3.55]}}, "framework's_bonds": {"ideal": 96, "lost": 0, "new": 2}, "valence_edge": {"over_the_mean_potential_at_the_oxygen_cores_eV": 122.7, "elements'_shares": {"O": 0.97}}, "conduction_edge": {"over_the_mean_potential_at_the_oxygen_cores_eV": 124.93, "elements'_shares": {"Ti": 0.87, "O": 0.07, "Ta": 0.06}}}, "changes": {"from": "rutile TiO₂, stress-free", "1000 over the mean static permittivity": {"r²SCAN+rVV10": 1.7, "PBEsol": 3.1, "LDA": -0.5, "methods_agree_on_the_sign": "no"}, "the permittivity between fields of ±1 MV/cm along the most polarisable axis": {"r²SCAN+rVV10": -79.0, "PBEsol": -163.0, "LDA": -84.0, "methods_agree_on_the_sign": "yes"}, "the gap, in eV": {"r²SCAN+rVV10": 0.02, "PBEsol": 0.05, "LDA": -0.02, "HSE06": 0.01, "dielectric-dependent hybrid": 0.11, "methods_agree_on_the_sign": "too close to tell"}}, "r²SCAN+rVV10_structure": {"cell_A": [[4.606, 4.606, 6.024], [4.611, 4.611, -6.031], [-4.643, 4.647, -6.028]], "fractional_positions": {"Ti": "0.1347 0.3712 0.0006; 0.0138 0.9941 0.0072; 0.3832 0.1249 0.9963; 0.1195 0.8678 0.5000; 0.9950 0.4848 0.5000; 0.3634 0.6309 0.5000; 0.2403 0.2458 0.5000; 0.4931 0.9950 0.5000; 0.8800 0.1225 0.5000; 0.2542 0.7561 0.9868; 0.6342 0.8717 0.9994; 0.5066 0.5013 0.9928; 0.8869 0.6211 0.0037; 0.7674 0.2428 0.0132", "Nd": "0.5910 0.3441 0.5000", "Ta": "0.7430 0.7434 0.5000", "O": "0.1024 0.0967 0.5000; 0.2149 0.2739 0.6983; 0.4842 0.0480 0.6878; 0.0166 0.4722 0.3017; 0.0962 0.6049 0.9967; 0.2965 0.2358 0.3122; 0.1589 0.1550 0.0115; 0.3485 0.3521 0.9962; 0.5995 0.1016 0.0033; 0.0297 0.9805 0.8062; 0.2712 0.7311 0.7943; 0.1427 0.6573 0.5000; 0.3433 0.8562 0.5000; 0.5308 0.4786 0.8047; 0.2261 0.7833 0.1953; 0.3487 0.4276 0.5000; 0.5828 0.6104 0.5000; 0.7985 0.2143 0.8360; 0.4625 0.5503 0.1640; 0.6761 0.1020 0.5000; 0.8592 0.3374 0.5000; 0.7235 0.2867 0.1938; 0.9768 0.0254 0.2057; 0.7217 0.7683 0.7004; 0.9690 0.5219 0.6975; 0.5213 0.9687 0.2996; 0.4027 0.9117 0.9881; 0.7715 0.7194 0.3025; 0.6475 0.6664 0.9885; 0.8523 0.8483 0.0038; 0.9146 0.3998 0.0119; 0.9035 0.8968 0.5000"}}, "notes_on_the_results": {"doubts": ["The rutile cell is partly rebuilt, since its framework has 2 bonds that the ideal phase lacks.", "In r²SCAN+rVV10, PBEsol and the LDA the cell is polar, so its permittivity may be a frozen ferroelectric's, and far from that at room temperature."]}, "run_times": ["a search with the learned potential PET-MAD, 3 runs (48 atoms): 254 to 364 s each on 16 vCPUs (AMD EPYC).", "a search with the learned potential PET-MAD, 3 runs (48 atoms): 233 to 356 s each on 32 vCPUs (AMD EPYC, Intel Xeon).", "PBEsol relaxation in VASP, 28 runs (48 atoms): 218 to 1,268 s each on 32 vCPUs (AMD EPYC, Intel Xeon).", "PBEsol forces on displaced atoms in VASP, 25 runs (48 atoms): 1,166 to 3,459 s each on 32 vCPUs (AMD EPYC, Intel Xeon).", "r²SCAN+rVV10 relaxation in VASP, 5 runs (48 atoms): 654 to 1,877 s each on 32 vCPUs (AMD EPYC, Intel Xeon).", "PBEsol permittivity and Born charges by perturbation theory in VASP, 3 runs (48 atoms): 1,778 to 3,059 s each on 32 vCPUs (AMD EPYC).", "r²SCAN+rVV10 forces on displaced atoms in VASP, 17 runs (48 atoms): 802 to 2,540 s each on 32 vCPUs (AMD EPYC, Intel Xeon).", "r²SCAN+rVV10 relaxation under constant forces in VASP, 9 runs (48 atoms): 1,446 to 3,037 s each on 32 vCPUs (AMD EPYC, Intel Xeon).", "r²SCAN+rVV10 levels on a fine mesh in VASP (48 atoms): 1,276 s on 32 vCPUs (Intel Xeon).", "PBEsol relaxation under constant forces in VASP, 4 runs (48 atoms): 932 to 1,285 s each on 32 vCPUs (AMD EPYC, Intel Xeon).", "PBEsol levels on a fine mesh in VASP, 4 runs (48 atoms): 752 to 1,215 s each on 32 vCPUs (AMD EPYC).", "LDA relaxation in VASP, 4 runs (48 atoms): 357 to 1,226 s each on 32 vCPUs (AMD EPYC, Intel Xeon).", "LDA forces on displaced atoms in VASP, 7 runs (48 atoms): 291 to 2,167 s each on 32 vCPUs (AMD EPYC, Intel Xeon).", "LDA permittivity and Born charges by perturbation theory in VASP (48 atoms): 3,355 s on 32 vCPUs (Intel Xeon).", "LDA relaxation under constant forces in VASP, 3 runs (48 atoms): 507 to 1,358 s each on 32 vCPUs (AMD EPYC, Intel Xeon).", "LDA levels on a fine mesh in VASP (48 atoms): 1,216 s on 32 vCPUs (AMD EPYC).", "HSE06 single point in VASP, 3 runs (48 atoms): 3,786 to 4,521 s each on 32 vCPUs (AMD EPYC).", "dielectric-dependent hybrid single point in VASP (48 atoms): 2,152 s on 32 vCPUs (AMD EPYC)."]}